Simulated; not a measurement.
{"formula": "La2Pd4Sn3", "space_group": "Cmce", "property": "relaxed structure and formation energy", "method": {"name": "r²SCAN", "program": "dft", "known_error": "On alloys and other crystals with few anions or none in our tests, it missed measured formation enthalpies by 0.05 eV per atom and volumes by 1.5% on average. Its competing phases and elements may have used any of our builds. Put on one zero, their energies agreed within 0.13 meV per atom in nine of ten, but about one magnetic run in fifty ended in another state."}, "notes": ["A learned potential took the relaxation's first steps, and DFT finished it. No distortion of lower symmetry was looked for, except any that an order of spins or orbitals brings, so the crystal may be unstable against one.", "The values with spin–orbit coupling rest on a further run, with no atom moved. All the others leave it out.", "The hull is built from a list of measured and predicted phases of these elements, in the same method. Most of those were relaxed by a learned potential and then loosely by DFT, which in a few left the potential's cell as it was.", "In our tests the cohesive energies of 22 transition metals missed by 0.4 eV per atom on average, and a compound carries its elements' errors in proportion.", "The states at the Fermi level are averaged over about 0.1 eV.", "A label such as Pd1 counts that element's sites, in the structure's order.", "The formation energy is relative to double hcp La, fcc Pd (ferromagnetic in r²SCAN, unlike the real metal; the moments lower that metal by about 10 meV per Pd atom) and grey Sn.", "Our list of phases has no other structure of this formula, so none was compared.", "r²SCAN puts grey tin, the reference for Sn, about 0.1 eV per atom too far below white tin, the metal (against the real difference in Mehl et al., arXiv:2010.07168). So a metal's formation energy can be about 0.1 eV too high for each Sn atom, as our fit to measured intermetallics also finds, with a wide scatter. That changes its energy above the hull only where elemental Sn is a competing phase."], "structure": {"cell": {"a": 6.386, "b": 16.592, "c": 7.394}, "sites": [["La", "8f", 0, 0.1056, 0.421], ["Pd", "8e", 0.25, 0.4293, 0.25], ["Pd", "8f", 0, 0.1694, 0.0127], ["Sn", "4a", 0, 0, 0], ["Sn", "8e", 0.25, 0.2614, 0.25]], "relaxed_in": "r²SCAN", "before_relaxation": {"source": "a calculated one from the Alexandria database", "space_group": "Cmce", "cell": {"a": 6.395, "b": 16.665, "c": 7.466}, "sites": [["La", "8f", 0, 0.1055, 0.4188], ["Pd", "8e", 0.25, 0.43, 0.25], ["Pd", "8f", 0, 0.1685, 0.0146], ["Sn", "4a", 0, 0, 0], ["Sn", "8e", 0.25, 0.2619, 0.25]]}}, "values": {"formation_energy_eV_per_atom": -0.837, "energy_above_hull_meV_per_atom": 42, "cohesive_energy_eV_per_atom": 4.62, "band_gap_eV": 0.0, "states_at_fermi_level_per_eV_per_atom": 0.35, "unenhanced_sommerfeld_coefficient_mJ_per_K2_per_mol_of_atoms": 0.83, "density_g_per_cm3": 8.98, "volume_Å3_per_atom": 21.76, "magnetic_order": "none", "formation_energy_with_spin_orbit_eV_per_atom": -0.833, "band_gap_with_spin_orbit_eV": 0.0, "states_at_fermi_level_with_spin_orbit_per_eV_per_atom": 0.36, "dimensions_of_bonding": 3, "is_polar": false, "nearest_neighbours_Å": {"Pd–Sn": 2.71, "La–Pd": 2.97}, "neighbours": {"La": "7 Pd at 2.97 to 3.57 Å, 7 Sn at 3.29 to 3.69 Å and 1 La at 3.69 Å", "Pd1": "3 Sn (2 at 2.71 and 1 at 2.78 Å), 4 La (2 at 2.97 and 2 at 3.57 Å) and 4 Pd (2 at 3.00 and 2 at 3.19 Å)", "Pd2": "5 Sn (2 at 2.76, 1 at 2.81 and 2 at 2.82 Å), 2 Pd at 3.00 Å and 3 La (1 at 3.20 and 2 at 3.40 Å)", "Sn1": "6 Pd (4 at 2.71 and 2 at 2.81 Å) and 2 La at 3.57 Å [4 more La at 3.69 Å]", "Sn2": "5 Pd (2 at 2.76, 1 at 2.78 and 2 at 2.82 Å), 2 Sn at 3.19 Å and 4 La (2 at 3.29 and 2 at 3.65 Å)"}, "lowest_mixture_of_other_formulas": [{"formula": "LaPd2Sn2", "space_group": "P4/nmm", "share_of_atoms": 0.556, "formation_energy_eV_per_atom": -0.861, "structure_is_by_analogy": true}, {"formula": "LaPd2Sn", "space_group": "Pnma", "share_of_atoms": 0.444, "formation_energy_eV_per_atom": -0.9, "structure_is_from": "Alexandria"}], "energy_above_that_mixture_meV_per_atom": 42}, "notes_on_the_results": {"notes": ["The relaxed crystal is itself among the listed phases, one from Alexandria.", "No lower state came from starting with parallel or opposed spins."]}, "run_times": {"relaxation_and_ground_state": ["The learned potential PET-MAD, first guess at the structure, which DFT may not use (18 atoms): 14 s on 4 vCPUs (AMD EPYC).", "r²SCAN single point, 2 runs (18 atoms): 29 s (96 k-points, light settings) and 61 s (24 k-points, spin-polarised) on 4 vCPUs (Intel Xeon).", "r²SCAN single point, 9 runs: from 8 s to 36 s (both of those: 18 atoms, 96 k-points, spin-polarised, light settings) on 16 vCPUs, summing to 3.7 min.", "r²SCAN relaxation (18 atoms, 120 k-points, 5 steps): 13 s on 16 vCPUs (AMD EPYC).", "r²SCAN single point with band energies (18 atoms, 120 k-points, bands at 116 k-points): 16 s on 16 vCPUs (AMD EPYC).", "r²SCAN single point with density of states (18 atoms, 48 k-points, 384-point k-mesh for the density of states): 20 s on 16 vCPUs (Intel Xeon).", "r²SCAN+SOC single point with density of states (18 atoms, 48 k-points, 384-point k-mesh for the density of states): 60 s on 16 vCPUs (Intel Xeon).", "Together these used 95 vCPU-minutes."]}}